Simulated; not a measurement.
{"material": "amorphous Hf₀.₉Sr₀.₁O₁.₉ on 4H-SiC", "family": "amorphous insulators on GaN and silicon carbide", "design": {"channel": "4H-SiC", "host": "Hf", "guest": "Sr", "share": 0.1, "nitrogen": 0}, "what": "one cell of amorphous Hf₀.₉Sr₀.₁O₁.₉", "formula": "Hf31Sr3O65", "method": "Quenched from the melt with the learned potential PET-MAD, which also gave the vibrations, and relaxed with its cell in r²SCAN (our DFT code). The gap with vibrations is from one snapshot, so its difference from the gap at rest is noisy. A gap is at Γ. It passes over one filled level for every 20 anions, and up to as many empty ones that are spread over fewer than ten atoms. The optical permittivity is from r²SCAN in VASP.", "check_against_measurements": {"summary": "Barriers for holes were compared with 18 photoemission values from three groups, mostly of simple oxides on GaN. A change of insulator within one group's values was 0.63 eV off, against 1.03 eV for predicting no change, but among the metal oxides alone it was hardly better than predicting no change. Barriers for electrons failed the same check (1.6 eV off, no better than no change), and oxynitrides, the interface's own dipole and the other properties are unchecked.", "properties": {"barrier for holes": {"bar": "missed, with an error in a change of 0.63 eV, where 0.5 was allowed and predicting no change gives 1.03", "least_change_taken_as_resolved": "0.65 eV"}}, "failed": {"barrier for electrons": "an error in a change of 1.63 eV, against a bar of 0.50 and 1.60 for predicting no change"}}, "known_limit": "Against 12 measured cases on GaN and SiC, ten of this method's conduction edges were within about 0.8 eV, as often high as low. MgO's was about 3 eV too low, and that of an oxide of Al and Ti 1.5 eV too high. So a change in the barrier for electrons between insulators was no better than predicting none.", "caveats": ["By our own rule, a cell is partly crystallised if its cations' strongest Bragg peak is over half a perfect crystal's. Glassy ones have 0.15 to 0.4 of it, and some lie between.", "The hybrid's gaps of these glasses can miss those of real films by about 2 eV either way. Silica's is 9.9 eV against a measured 8.9 (Afanas'ev and Stesmans, 2000), and MgO's barriers on GaN are 2.3 eV for holes and 0.1 for electrons, against a measured 1.2 and 2.8 (Supardan and colleagues, 2019)."], "quench_ps": 13.8, "partly_crystallised": false, "density_g_cm3": 8.205, "optical_permittivity_zz": 3.775, "gap_ev": {"r2scan": 4.778, "hse06": 5.817, "dielectric_dependent_pbe0": 6.702, "dielectric_dependent_pbe0_with_vibrations": 6.291}, "cations": {"Hf": {"anions_around": 6.226, "median_bond_angstrom": 2.114}, "Sr": {"anions_around": 5.667, "median_bond_angstrom": 2.551}}, "largest_force_left_ev_angstrom": 0.018, "structure_from_learned_potential": {"lattice_angstrom": [[11.192, 0.0, 0.0], [0.0, 11.192, 0.0], [0.0, 0.0, 11.192]], "sites_fractional": [["O", 0.4861, 0.1721, 0.6682], ["Hf", 0.9274, 0.7639, 0.4315], ["O", 0.5536, 0.083, 0.4329], ["O", 0.5603, 0.5882, 0.2831], ["Hf", 0.9803, 0.2495, 0.5253], ["Sr", 0.3992, 0.8587, 0.4832], ["O", 0.2729, 0.5172, 0.7288], ["Hf", 0.9399, 0.4191, 0.8369], ["O", 0.6093, 0.4214, 0.433], ["O", 0.0555, 0.0537, 0.2144], ["Hf", 0.5244, 0.1111, 0.2468], ["O", 0.7808, 0.73, 0.3248], ["O", 0.1385, 0.2126, 0.4716], ["O", 0.8477, 0.0483, 0.8209], ["O", 0.4351, 0.6802, 0.7371], ["Hf", 0.6261, 0.6625, 0.4327], ["Hf", 0.6764, 0.8553, 0.235], ["Hf", 0.348, 0.0766, 0.7497], ["O", 0.0541, 0.6324, 0.4662], ["Hf", 0.2262, 0.425, 0.1283], ["O", 0.4111, 0.3911, 0.1552], ["O", 0.7799, 0.8204, 0.7993], ["O", 0.7772, 0.5976, 0.5252], ["Hf", 0.5219, 0.2622, 0.5116], ["O", 0.0203, 0.7569, 0.2626], ["O", 0.9042, 0.3947, 0.4698], ["O", 0.989, 0.2979, 0.7019], ["O", 0.9713, 0.846, 0.9986], ["O", 0.3844, 0.1149, 0.1244], ["Sr", 0.1057, 0.666, 0.684], ["O", 0.7051, 0.2347, 0.5477], ["O", 0.4896, 0.9454, 0.7296], ["Hf", 0.4523, 0.4536, 0.3233], ["O", 0.9432, 0.6014, 0.8052], ["O", 0.2561, 0.7563, 0.3188], ["O", 0.7446, 0.8043, 0.0802], ["O", 0.3016, 0.9749, 0.8916], ["O", 0.8562, 0.2812, 0.1775], ["O", 0.819, 0.0735, 0.0628], ["Hf", 0.8904, 0.1199, 0.2243], ["Hf", 0.3419, 0.6605, 0.8895], ["Hf", 0.6371, 0.4366, 0.8424], ["Hf", 0.0094, 0.1403, 0.807], ["O", 0.881, 0.1481, 0.4054], ["O", 0.1031, 0.4226, 0.9036], ["O", 0.2199, 0.2076, 0.7661], ["Hf", 0.8124, 0.9239, 0.9626], ["O", 0.6261, 0.9586, 0.9128], ["Hf", 0.1459, 0.6198, 0.316], ["Hf", 0.7491, 0.4167, 0.5433], ["O", 0.2741, 0.4938, 0.3002], ["O", 0.4729, 0.2627, 0.3332], ["O", 0.4502, 0.3813, 0.8586], ["O", 0.4511, 0.6266, 0.4899], ["O", 0.6094, 0.1914, 0.1164], ["O", 0.5263, 0.9385, 0.165], ["O", 0.8321, 0.9141, 0.4885], ["Hf", 0.1965, 0.1326, 0.1038], ["Hf", 0.6233, 0.097, 0.7797], ["O", 0.0936, 0.5458, 0.1601], ["O", 0.9213, 0.2505, 0.9186], ["O", 0.814, 0.4461, 0.961], ["Hf", 0.2589, 0.3712, 0.8422], ["O", 0.2989, 0.5206, 0.9834], ["O", 0.615, 0.3893, 0.0168], ["O", 0.7123, 0.0147, 0.645], ["O", 0.2173, 0.9287, 0.1011], ["Hf", 0.4544, 0.9658, 0.9967], ["Sr", 0.9099, 0.6441, 0.0797], ["O", 0.2786, 0.2777, 0.9997], ["O", 0.5776, 0.8253, 0.3818], ["O", 0.5743, 0.4287, 0.6617], ["O", 0.4722, 0.1267, 0.8999], ["O", 0.2603, 0.0003, 0.3642], ["Hf", 0.7942, 0.6503, 0.7081], ["O", 0.6855, 0.2499, 0.8444], ["Hf", 0.151, 0.8927, 0.2656], ["O", 0.4576, 0.7875, 0.9471], ["Hf", 0.7314, 0.0632, 0.4712], ["O", 0.1927, 0.7438, 0.871], ["O", 0.0979, 0.0893, 0.9595], ["O", 0.9239, 0.7605, 0.6231], ["O", 0.1473, 0.2769, 0.186], ["O", 0.0594, 0.8985, 0.4387], ["Hf", 0.7687, 0.2736, 0.0243], ["Hf", 0.4692, 0.2831, 0.0213], ["Hf", 0.1285, 0.902, 0.9323], ["Hf", 0.151, 0.0395, 0.5007], ["O", 0.7275, 0.0228, 0.2814], ["Hf", 0.4263, 0.5207, 0.6269], ["O", 0.9855, 0.0813, 0.6148], ["O", 0.3879, 0.3886, 0.5105], ["O", 0.2698, 0.9874, 0.6166], ["O", 0.7896, 0.4547, 0.719], ["O", 0.6382, 0.7424, 0.6232], ["Hf", 0.5775, 0.7965, 0.7825], ["O", 0.6543, 0.6182, 0.8323], ["Hf", 0.88, 0.9308, 0.6731], ["O", 0.0464, 0.9418, 0.7764]]}, "structure_after_r2scan": {"lattice_angstrom": [[11.185, -0.251, -0.011], [-0.251, 10.989, -0.157], [-0.011, -0.157, 11.264]], "sites_fractional": [["O", 0.4879, 0.165, 0.6694], ["Hf", 0.9237, 0.7505, 0.436], ["O", 0.5239, 0.0736, 0.4307], ["O", 0.5431, 0.6405, 0.2635], ["Hf", 0.9689, 0.2394, 0.5294], ["Sr", 0.3949, 0.8701, 0.4499], ["O", 0.2814, 0.5059, 0.7222], ["Hf", 0.9373, 0.417, 0.8335], ["O", 0.6273, 0.4884, 0.419], ["O", 0.0422, 0.0548, 0.2156], ["Hf", 0.5368, 0.112, 0.243], ["O", 0.7728, 0.7192, 0.323], ["O", 0.1297, 0.2159, 0.4803], ["O", 0.8403, 0.051, 0.824], ["O", 0.441, 0.6744, 0.7402], ["Hf", 0.6407, 0.6788, 0.4568], ["Hf", 0.6294, 0.7925, 0.2213], ["Hf", 0.3527, 0.0639, 0.7506], ["O", 0.0601, 0.63, 0.4664], ["Hf", 0.2363, 0.4269, 0.1326], ["O", 0.4201, 0.3976, 0.1579], ["O", 0.7803, 0.8227, 0.8032], ["O", 0.8001, 0.6121, 0.5293], ["Hf", 0.5133, 0.2466, 0.5107], ["O", 0.0118, 0.7453, 0.2667], ["O", 0.9041, 0.3902, 0.4744], ["O", 0.9748, 0.2877, 0.7042], ["O", 0.9676, 0.8417, 0.0064], ["O", 0.3885, 0.1155, 0.1233], ["Sr", 0.1129, 0.6568, 0.6768], ["O", 0.6887, 0.246, 0.517], ["O", 0.4954, 0.9382, 0.7369], ["Hf", 0.4628, 0.4668, 0.3229], ["O", 0.9509, 0.6027, 0.8061], ["O", 0.2495, 0.7682, 0.3101], ["O", 0.7362, 0.7981, 0.0805], ["O", 0.3032, 0.9676, 0.895], ["O", 0.8495, 0.2905, 0.1871], ["O", 0.8236, 0.0777, 0.0655], ["Hf", 0.8792, 0.1266, 0.2323], ["Hf", 0.3379, 0.6572, 0.8854], ["Hf", 0.6363, 0.434, 0.8405], ["Hf", 0.0129, 0.1403, 0.8163], ["O", 0.8712, 0.1244, 0.4168], ["O", 0.1064, 0.4198, 0.8795], ["O", 0.2212, 0.1941, 0.7661], ["Hf", 0.8129, 0.9223, 0.9718], ["O", 0.6282, 0.9558, 0.9192], ["Hf", 0.1475, 0.6202, 0.3141], ["Hf", 0.7477, 0.4243, 0.5343], ["O", 0.2854, 0.5068, 0.3004], ["O", 0.5124, 0.2775, 0.326], ["O", 0.4545, 0.3767, 0.8583], ["O", 0.4546, 0.6376, 0.4863], ["O", 0.6104, 0.1852, 0.0976], ["O", 0.5135, 0.9262, 0.1697], ["O", 0.8213, 0.8931, 0.4951], ["Hf", 0.1976, 0.1315, 0.1116], ["Hf", 0.6321, 0.0912, 0.785], ["O", 0.1007, 0.5421, 0.1571], ["O", 0.9263, 0.2545, 0.9279], ["O", 0.8202, 0.4525, 0.963], ["Hf", 0.2636, 0.3635, 0.8414], ["O", 0.3015, 0.5169, 0.9811], ["O", 0.6194, 0.3935, 0.0161], ["O", 0.7133, 0.0289, 0.6374], ["O", 0.2067, 0.9299, 0.1041], ["Hf", 0.455, 0.9674, 0.0001], ["Sr", 0.9055, 0.6388, 0.0894], ["O", 0.2786, 0.277, 0.0024], ["O", 0.6052, 0.8546, 0.3978], ["O", 0.5728, 0.4285, 0.6527], ["O", 0.4761, 0.1253, 0.8982], ["O", 0.2464, 0.0141, 0.3589], ["Hf", 0.8072, 0.6528, 0.7165], ["O", 0.6931, 0.2539, 0.8417], ["Hf", 0.1317, 0.8975, 0.2651], ["O", 0.4581, 0.7823, 0.9514], ["Hf", 0.7087, 0.0246, 0.4561], ["O", 0.1914, 0.7407, 0.868], ["O", 0.1008, 0.0907, 0.9661], ["O", 0.9378, 0.7676, 0.6325], ["O", 0.1561, 0.2798, 0.196], ["O", 0.0513, 0.8995, 0.4389], ["Hf", 0.7726, 0.278, 0.028], ["Hf", 0.4716, 0.2825, 0.0218], ["Hf", 0.1247, 0.8986, 0.9354], ["Hf", 0.15, 0.0406, 0.5064], ["O", 0.7072, 0.049, 0.2736], ["Hf", 0.4308, 0.5232, 0.6183], ["O", 0.9933, 0.0724, 0.6204], ["O", 0.3994, 0.3901, 0.4909], ["O", 0.2742, 0.9777, 0.6099], ["O", 0.789, 0.4557, 0.7133], ["O", 0.6447, 0.7366, 0.6305], ["Hf", 0.5816, 0.7915, 0.7943], ["O", 0.6599, 0.618, 0.8359], ["Hf", 0.8761, 0.9348, 0.6735], ["O", 0.0377, 0.9467, 0.7901]]}, "run_times": ["r²SCAN and HSE06 on the channel's crystal in our DFT code (8 atoms): 8 s on 16 vCPUs (Intel Xeon).", "melt, quench and vibrations of the glass with PET-MAD, 6 runs (99 atoms): 795 to 2,281 s each on 4 vCPUs (AMD EPYC, Intel Xeon).", "r²SCAN relaxation of the glass in our DFT code, 6 runs (99 atoms): 167 to 501 s each on 16 vCPUs (AMD EPYC, Intel Xeon).", "levels of the glass in our DFT code, once with HSE06 and twice with dielectric-dependent PBE0, 6 runs (99 atoms): 521 to 1,054 s each on 16 vCPUs (AMD EPYC).", "melt and quench of the insulator on the channel with PET-MAD, 10 runs (273 atoms): 629 to 1,533 s each on 16 vCPUs (AMD EPYC, Intel Xeon).", "r²SCAN relaxation of the stack in our DFT code, 10 runs (369 atoms): 225 to 773 s each on 16 vCPUs (AMD EPYC)."]}